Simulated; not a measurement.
{"reaction": "[Sr(H₂O)₉]²⁺ + C₂H₆O₇P₂²⁻ ⇌ [Sr(C₂H₆O₇P₂)(H₂O)₅] + 4 H₂O", "what": "Binding of C₂H₆O₇P₂²⁻, to give Sr(II) with 1 × 1-hydroxyethane-1,1-diphosphonate, at a net charge of 0", "ligand": {"name": "1-hydroxyethane-1,1-diphosphonate", "as_a_neutral_molecule": "C₂H₈O₇P₂", "SMILES_without_its_movable_protons,_and_with_its_donors_numbered": "[O-:1]P([O-:2])(=[O:3])C(C)([O-:7])P([O-:4])([O-:5])=[O:6]"}, "about": "An equilibrium in water at 25 °C and infinite dilution, of the sort that decides what wet etches, cleans and polishes dissolve and keep in solution. A complex here has one central atom, and is given in its lowest form found, with whatever number of bound waters that has. Ions and ligands are crossed to fill series, so many of these species would really precipitate, polymerise or react further, or form too slowly to be seen, and none of that is considered.", "series": ["Binding of C₂H₆O₇P₂²⁻, to give M(II) with 1 × 1-hydroxyethane-1,1-diphosphonate, at a net charge of 0", "Binding of L, with a charge of −2, to give Sr(II) with 1 × L, at a net charge of 0", "Binding of C₂H₆O₇P₂²⁻, to give Sr(II) with n × 1-hydroxyethane-1,1-diphosphonate, at a net charge of +2 − 2n"], "method": {"solvent": "There are two models of the water, both inside a continuum. The fuller one gives each solute 12 explicit outer waters, beyond any that are bound to its centre. The other has no outer waters. The continuum has no hydrogen bonds, and hydrates small or highly charged ions too weakly, so without outer waters a reaction that neutralises charge is often too favourable by many powers of ten.", "structures": "The learned potential OrbMol-v2, with a cheap continuum and corrections from DFT, searched the number of bound waters, the donors, the protons' places, the shape and the conformation. The lowest forms were then relaxed in B3LYP-D4 by PySCF, in C-PCM water with SMD's radii, with def2-SVP on H to F, def2-TZVP on heavier atoms (less the main groups' f functions), and diffuse functions on N, chalcogens and halogens. They were ranked by their free energy in ωB97M-V, the main method, less 8 kJ/mol for each bound water, which is our estimate of its gain from outer waters. The lowest was given outer waters, as were any close second and any likely form with one or two more bound waters, which may last only among outer ones. The lowest of those was then taken, by that method and the potential's vibrations, or by DFT's own where those were in doubt. It's used in every method. The model with no outer waters uses the form from which that cluster was begun, which needn't be its own lowest. Except under its clusters, a species is described below as it is with no outer waters.", "outer_waters": "The learned potential searched about 250 arrangements of the outer waters on that form, and B3LYP-D4 relaxed the whole of the likeliest cluster in which the solute keeps its protons and ligands. Its vibrations are from one-sided differences of DFT's forces, less the potential's estimate of their anharmonic error. A solute X has the chemical potential of X(H₂O)₁₂, less that of (H₂O)₁₂ at a twelfth of the liquid's concentration. One minimum so stands for the liquid's many arrangements. Bound waters may come off as it relaxes, which leaves more than 12 outer ones, and those further ones are subtracted at water's own chemical potential. The solute's conformation isn't searched again among the waters, so it may keep an inner hydrogen bond that they would really open. A free ligand, or an ion with only water's ligands, usually has the mean of two or three independent searches. Any CCSD(T) value with outer waters is ωB97M-V's, plus what CCSD(T) changes in the reaction without them, in which each proton is for this counted as H₃O⁺ less H₂O. There is none if a species has another form among the waters.", "free_energies": "All methods share the terms for nuclear motion: a rigid rotor with B3LYP-D4's unscaled harmonic vibrations, from differences of its forces, with Grimme's free-rotor entropy for modes under about 100 cm⁻¹. Small imaginary wavenumbers, which waters' nearly free turns often give, count as real. The terms include the spin's multiplicity and the symmetry number, which for a complex and its clusters is that of its donors on the nearest ideal polyhedron, halved if it's chiral and its ligand isn't. A linear complex has the whole molecule's, if that is larger. Other forms, conformers and orbital degeneracy aren't counted. Solutes are at 1 mol/L, and water is the pure liquid.", "open_forms": "Where one of the free ligand's lowest forms was closed by a hydrogen bond from an acidic OH, its open conformers were searched too, and the lowest was also given outer waters, unless it lay far higher.", "energies": "Final energies are single points by PySCF, in the def2-TZVPD basis with density fitting, in SMD's continuum of water at 25 °C, with SMD18's radii for Br and I and at least 2 Å for each metal. Elements past Kr have def2's scalar-relativistic core potentials, and there is no other relativity, no spin–orbit coupling and no counterpoise correction. The second continuum is C-PCM, with 1.2 times the van der Waals radii (1.32 Å for H, and at least 2.4 Å for metals) and no surface tensions. The values in a vacuum are on the same structures. There most ions with two or more negative charges don't bind their last electrons, which only the basis holds in.", "water": "With outer waters, a water molecule's chemical potential is the step from (H₂O)₁₂ to (H₂O)₁₃, by the means of about 16 searches of each. Without them, it's that of one molecule in the continuum, at 55.34 mol/L.", "properties": "Charges, spins and Wiberg's bond orders are of ωB97M-V's orbitals in SMD, in intrinsic atomic orbitals that are built on the free atoms' Hartree–Fock orbitals. The frontier levels are that calculation's too, where the lowest empty one is often a diffuse state, and the dipole is about the centre of mass.", "tests": "Of 464 species that were searched again with twice the starts, 13 came out over 14 kJ/mol lower with outer waters, which is 2.5 powers of ten in a constant, and 13 as much higher. The largest fall was 25 kJ/mol. Of 925 searches of outer waters on ions that had several, 1 ended over 25 kJ/mol above their middle one, or the lower of two. Such a stray is left out, but wouldn't be noticed in a complex with a ligand, which nearly always has only one. In 189 reactions with no outer waters, ωB97M-V/def2-QZVPPD was 2.9 kJ/mol from the main method on average (4.2% of their free energies' mean size). In 189 reactions with no outer waters, ωB97M-V by Psi4 was 0.9 kJ/mol from the main method on average (1.3% of their free energies' mean size).", "runs": "The runs below include those on rival forms, whose warnings needn't apply to the forms that are used."}, "results": [{"model": "with 12 outer waters", "equation": "[Sr(H₂O)₉]²⁺ + C₂H₆O₇P₂²⁻ ⇌ [Sr(C₂H₆O₇P₂)(H₂O)₅] + 4 H₂O", "known_error": "Against 553 binding constants that were measured, or follow from measured constants, ωB97M-V's values with 12 outer waters were 2.5 powers of ten off on average (50% of their mean size), with a mean error of +1.8. The other methods' average misses were: PBE0-D3(BJ) 3.3, r²SCAN-D4 2.9, CCSD(T) 2.5 (on 131). Between like-charged cases that differ only in the ion or the ligand, the 2741 changes were off by 67% of their measured mean size, and 92% of the 1754 of a power of ten or more had the right sign. Within one oxidation state, the 2708 changes were off by 67% of their measured mean size, and 92% of the 1736 of a power of ten or more had the right sign. The check of ωB97M-V, whose marks were 2 powers of ten, 50% and 85%, was missed. For the 172 with a ligand that we class, like this one, as binding by two donors, the mean error was +2.3, with a standard deviation of 1.8. For the 77 with this case's charges, the mean error was +2.1, with a standard deviation of 2.1. For the 11 with this ion, the mean error was +0.3, with a standard deviation of 3.9. For the 5 with this ligand, the mean error was +2.5, with a standard deviation of 1.8.", "scatter": "Independent searches of one solute's outer waters scatter by about 6 kJ/mol, which here is a standard deviation of about 1.4 in the value.", "log₁₀ K of binding": {"ωB97M-V": 1.9, "PBE0-D3(BJ)": 5.7, "r²SCAN-D4": 2.2}, "agreement": "The 3 methods agree in sign, and span 3.8, or 200% of ωB97M-V's value. They share the structures and the model of the water, whose errors aren't in that spread."}, {"model": "with no outer waters", "equation": "[Sr(H₂O)₉]²⁺ + C₂H₆O₇P₂²⁻ ⇌ [Sr(C₂H₆O₇P₂)(H₂O)₅] + 4 H₂O", "known_error": "Against 553 binding constants that were measured, or follow from measured constants, ωB97M-V's values with no outer waters were 9.3 powers of ten off on average (185% of their mean size), with a mean error of +9.3. The other methods' average misses were: PBE0-D3(BJ) 10.0, r²SCAN-D4 10.1, LC-ωPBE-D3(BJ) 10.4, CCSD(T) 9.1 (on 188). Between like-charged cases that differ only in the ion or the ligand, the 2741 changes were off by 121% of their measured mean size, and 93% of the 1754 of a power of ten or more had the right sign. Within one oxidation state, the 2708 changes were off by 120% of their measured mean size, and 93% of the 1736 of a power of ten or more had the right sign. The check of ωB97M-V, whose marks were 2 powers of ten, 50% and 85%, was missed. For the 172 with a ligand that we class, like this one, as binding by two donors, the mean error was +9.8, with a standard deviation of 4.6. For the 77 with this case's charges, the mean error was +10.2, with a standard deviation of 3.4. For the 11 with this ion, the mean error was +4.6, with a standard deviation of 4.9. For the 5 with this ligand, the mean error was +17.5, with a standard deviation of 4.3.", "log₁₀ K of binding": {"ωB97M-V": 11.1, "PBE0-D3(BJ)": 12.2, "r²SCAN-D4": 10.3, "LC-ωPBE-D3(BJ)": 13.2}, "agreement": "The 4 methods agree in sign, and span 2.9, or 26% of ωB97M-V's value. They share the structures and the model of the water, whose errors aren't in that spread.", "in_another_continuum": {"ωB97M-V in C-PCM": 14.7}}], "free_energy's_parts_kJ_per_mol": {"ωB97M-V energy in a vacuum": -1272.3, "ωB97M-V SMD solvation": 1251.0, "B3LYP-D4 nuclear motion, with spin and symmetry": -41.9, "total with no outer waters": -63.2, "ωB97M-V change to the model with outer waters": 52.6, "total with 12 outer waters": -10.6}, "species": [{"species": "[Sr(H₂O)₉]²⁺", "spin": "singlet", "coordination_number": 9, "shape": "tricapped trigonal prismatic", "bonds_to_the_centre": [{"donor": "H₂O", "B3LYP-D4_lengths_Å": [2.649, 2.651, 2.651, 2.652, 2.655, 2.657, 2.689, 2.695, 2.705], "ωB97M-V_bond_orders": [0.05, 0.05, 0.05, 0.05, 0.05, 0.05, 0.04, 0.04, 0.04]}], "ωB97M-V_charges_e": {"Sr": 1.78, "H₂O, on average": 0.02}, "most_positive_proton": {"on": "O", "ωB97M-V_charge_e": 0.421, "B3LYP-D4_bond_length_Å": 0.969}, "ωB97M-V_levels_eV": {"highest filled": -11.911, "lowest empty": 0.243}, "ωB97M-V_dipole_D": 2.16, "ωB97M-V_SMD_solvation_energy_kJ_per_mol": -810.6, "B3LYP-D4_zero_point_energy_kJ_per_mol": 547.8, "B3LYP-D4_symmetric_stretch_of_the_bonds_to_the_centre_cm⁻¹": 219, "symmetry_number": 6, "searched": {"relaxations by the learned potential": 264, "constitutions ranked by DFT": 10, "forms that DFT began to relax": 6}, "other_forms": [{"form": "[Sr(H₂O)₈]²⁺", "spin": "singlet", "shape": "square antiprismatic", "donors": {"H₂O": 8}, "free_energy_above_it_with_no_outer_waters_kJ_per_mol": {"ωB97M-V": 1.1, "PBE0-D3(BJ)": -2.7, "r²SCAN-D4": 2.9, "LC-ωPBE-D3(BJ)": -4.3}}, {"form": "[Sr(H₂O)₇]²⁺", "spin": "singlet", "shape": "capped trigonal prismatic", "donors": {"H₂O": 7}, "free_energy_above_it_with_no_outer_waters_kJ_per_mol": {"ωB97M-V": 0.8, "PBE0-D3(BJ)": -6.0, "r²SCAN-D4": 3.9, "LC-ωPBE-D3(BJ)": -8.9}}], "forms_compared_with_outer_waters": {"about": "Each is from its own search, and as DFT left it. Their free energies are by ωB97M-V and the learned potential's vibrations, and are unsure by about 10 kJ/mol. ", "forms": [{"form": "[Sr(H₂O)₉]²⁺", "spin": "singlet", "shape": "capped square antiprismatic", "donors": {"H₂O": 9}, "free_energy_kJ_per_mol": 0}, {"form": "[Sr(H₂O)₇]²⁺", "spin": "singlet", "shape": "capped trigonal prismatic", "donors": {"H₂O": 7}, "free_energy_kJ_per_mol": 7}]}, "its_clusters_with_outer_waters": [{"hydrogen_bonds_given_to_the_outer_waters": 16, "hydrogen_bonds_taken_from_them": 8, "ωB97M-V_charge_on_them_e": 0.35, "B3LYP-D4_bonds_to_the_centre_Å": {"H₂O": [2.667, 2.672, 2.692, 2.709, 2.725, 2.726, 2.738, 2.742, 2.793]}, "ωB97M-V_chemical_potential_less_that_with_no_outer_waters_kJ_per_mol": 20.3}, {"hydrogen_bonds_given_to_the_outer_waters": 15, "hydrogen_bonds_taken_from_them": 6, "ωB97M-V_charge_on_them_e": 0.44, "B3LYP-D4_bonds_to_the_centre_Å": {"H₂O": [2.648, 2.669, 2.695, 2.701, 2.701, 2.717, 2.749, 2.789, 2.792]}, "ωB97M-V_chemical_potential_less_that_with_no_outer_waters_kJ_per_mol": 24.8}]}, {"species": "C₂H₆O₇P₂²⁻", "spin": "singlet", "the_ligands'_movable_protons_are_on": {"phosphoryl O": 2, "alcohol O": 1}, "most_positive_proton": {"on": "O", "ωB97M-V_charge_e": 0.421, "B3LYP-D4_bond_length_Å": 0.972}, "ωB97M-V_most_negative_donor's_charge_e": -1.14, "ωB97M-V_levels_eV": {"highest filled": -9.209, "lowest empty": 0.97}, "ωB97M-V_dipole_D": 12.96, "ωB97M-V_SMD_solvation_energy_kJ_per_mol": -886.7, "B3LYP-D4_zero_point_energy_kJ_per_mol": 276.3, "symmetry_number": 1, "searched": {"relaxations by the learned potential": 528, "constitutions ranked by DFT": 3, "forms that DFT began to relax": 5}, "other_forms": [{"form": "C₂H₆O₇P₂²⁻", "spin": "singlet", "the_ligands'_movable_protons_are_on": {"phosphoryl O": 2, "alcohol O": 1}, "conformation": "closed by a hydrogen bond from an acidic OH to another of its oxygens", "free_energy_above_it_with_no_outer_waters_kJ_per_mol": {"ωB97M-V": -16.5, "PBE0-D3(BJ)": -21.4, "r²SCAN-D4": -20.1, "LC-ωPBE-D3(BJ)": -18.7}}], "forms_compared_with_outer_waters": {"about": "Each is from its own search, and as DFT left it. Their free energies are by ωB97M-V and the learned potential's vibrations, and are unsure by about 10 kJ/mol. ", "forms": [{"form": "C₂H₆O₇P₂²⁻", "spin": "singlet", "the_ligands'_movable_protons_are_on": {"phosphoryl O": 2, "alcohol O": 1}, "free_energy_kJ_per_mol": 0}, {"form": "C₂H₆O₇P₂²⁻", "spin": "singlet", "the_ligands'_movable_protons_are_on": {"phosphoryl O": 2, "alcohol O": 1}, "conformation": "closed by a hydrogen bond from an acidic OH to another of its oxygens", "free_energy_kJ_per_mol": 5}]}, "its_clusters_with_outer_waters": [{"hydrogen_bonds_given_to_the_outer_waters": 3, "hydrogen_bonds_taken_from_them": 12, "ωB97M-V_charge_on_them_e": -0.51, "ωB97M-V_chemical_potential_less_that_with_no_outer_waters_kJ_per_mol": -48.8}, {"hydrogen_bonds_given_to_the_outer_waters": 3, "hydrogen_bonds_taken_from_them": 10, "ωB97M-V_charge_on_them_e": -0.44, "ωB97M-V_chemical_potential_less_that_with_no_outer_waters_kJ_per_mol": -50.6}, {"hydrogen_bonds_given_to_the_outer_waters": 2, "hydrogen_bonds_taken_from_them": 11, "ωB97M-V_charge_on_them_e": -0.51, "ωB97M-V_chemical_potential_less_that_with_no_outer_waters_kJ_per_mol": -40.6}]}, {"species": "[Sr(C₂H₆O₇P₂)(H₂O)₅]", "spin": "singlet", "coordination_number": 8, "shape": "square antiprismatic", "bonds_to_the_centre": [{"donor": "phosphoryl O of C₂H₆O₇P₂", "B3LYP-D4_lengths_Å": [2.558, 2.583], "ωB97M-V_bond_orders": [0.06, 0.06]}, {"donor": "alcohol OH of C₂H₆O₇P₂", "B3LYP-D4_lengths_Å": [2.689], "ωB97M-V_bond_orders": [0.04]}, {"donor": "H₂O", "B3LYP-D4_lengths_Å": [2.604, 2.614, 2.614, 2.618, 2.704], "ωB97M-V_bond_orders": [0.05, 0.05, 0.05, 0.05, 0.05]}], "ωB97M-V_charges_e": {"Sr": 1.77, "C₂H₆O₇P₂": -1.86, "H₂O, on average": 0.02}, "the_ligands'_movable_protons_are_on": {"phosphoryl O": 2, "alcohol O, bound to the centre": 1}, "most_positive_proton": {"on": "O", "ωB97M-V_charge_e": 0.429, "B3LYP-D4_bond_length_Å": 0.972}, "ωB97M-V_levels_eV": {"highest filled": -9.701, "lowest empty": 0.393}, "ωB97M-V_dipole_D": 28.68, "ωB97M-V_SMD_solvation_energy_kJ_per_mol": -323.1, "B3LYP-D4_zero_point_energy_kJ_per_mol": 587.1, "symmetry_number": 0.5, "searched": {"relaxations by the learned potential": 924, "constitutions ranked by DFT": 82, "forms that DFT began to relax": 18}, "other_forms": [{"form": "[Sr(C₂H₆O₇P₂)(H₂O)₇]", "spin": "singlet", "shape": "capped square antiprismatic", "donors": {"alcohol OH of C₂H₆O₇P₂": 1, "phosphoryl OH of C₂H₆O₇P₂": 1, "H₂O": 7}, "the_ligands'_movable_protons_are_on": {"phosphoryl O": 1, "alcohol O, bound to the centre": 1, "phosphoryl O, bound to the centre": 1}, "free_energy_above_it_with_no_outer_waters_kJ_per_mol": {"ωB97M-V": 20.9, "PBE0-D3(BJ)": 16.7, "r²SCAN-D4": 12.5, "LC-ωPBE-D3(BJ)": 25.2}}, {"form": "[Sr(C₂H₆O₇P₂)(H₂O)₆]", "spin": "singlet", "shape": "dodecahedral", "donors": {"phosphoryl O of C₂H₆O₇P₂": 1, "alcohol OH of C₂H₆O₇P₂": 1, "H₂O": 6}, "the_ligands'_movable_protons_are_on": {"phosphoryl O": 2, "alcohol O, bound to the centre": 1}, "free_energy_above_it_with_no_outer_waters_kJ_per_mol": {"ωB97M-V": 21.3, "PBE0-D3(BJ)": 12.7, "r²SCAN-D4": 13.2, "LC-ωPBE-D3(BJ)": 21.1}}], "B3LYP-D4_harmonic_wavenumbers_cm⁻¹": "20i 30 38 43 57 60 64 72 73 77 86 92 100 106 114 116 124 135 141 149 172 174 181 183 190 202 208 214 214 222 226 231 238 256 258 283 302 315 331 343 348 354 357 384 393 410 424 431 442 490 519 531 617 643 655 780 820 839 914 982 1041 1054 1088 1106 1117 1136 1179 1210 1296 1382 1434 1441 1572 1574 1577 1577 1597 3038 3123 3142 3386 3548 3740 3755 3767 3768 3768 3770 3820 3846 3847 3847 3850", "B3LYP-D4_atoms_Å": "Sr 0.000 0.000 0.000; O -4.665 -0.744 1.152; P -3.259 0.028 1.270; O -3.256 0.865 2.517; O -2.106 -0.936 1.110; C -3.229 1.125 -0.229; C -4.400 2.100 -0.271; O -1.964 1.826 -0.192; P -3.144 0.025 -1.719; O -1.704 -0.380 -1.903; O -3.601 0.935 -2.975; O -4.206 -1.025 -1.557; H -4.287 2.791 -1.119; H -4.438 2.687 0.660; H -5.353 1.565 -0.381; O 1.146 2.294 -0.511; O 1.499 -0.454 -2.092; O 2.324 -0.263 1.176; O -0.356 1.301 2.343; O 0.355 -2.574 0.170; H -4.753 -1.089 0.227; H -1.997 2.512 0.496; H -2.902 1.526 -3.302; H 1.029 3.051 0.084; H 2.062 2.358 -0.822; H 2.453 -0.618 -2.035; H 1.189 -1.023 -2.813; H 2.548 -1.038 1.715; H 2.761 0.483 1.615; H 0.147 1.006 3.117; H -1.298 1.229 2.608; H -0.197 -3.106 0.764; H 1.203 -3.041 0.124", "forms_compared_with_outer_waters": {"about": "Each is from its own search, and as DFT left it. Their free energies are by ωB97M-V and the learned potential's vibrations, and are unsure by about 10 kJ/mol. ", "forms": [{"form": "[Sr(C₂H₆O₇P₂)(H₂O)₅]", "spin": "singlet", "shape": "dodecahedral", "donors": {"phosphoryl O of C₂H₆O₇P₂": 2, "alcohol OH of C₂H₆O₇P₂": 1, "H₂O": 5}, "the_ligands'_movable_protons_are_on": {"phosphoryl O": 2, "alcohol O, bound to the centre": 1}, "free_energy_kJ_per_mol": 0}, {"form": "[Sr(C₂H₆O₇P₂)(H₂O)₆]", "spin": "singlet", "shape": "capped square antiprismatic", "donors": {"phosphoryl O of C₂H₆O₇P₂": 1, "alcohol OH of C₂H₆O₇P₂": 1, "phosphoryl OH of C₂H₆O₇P₂": 1, "H₂O": 6}, "the_ligands'_movable_protons_are_on": {"phosphoryl O": 1, "alcohol O, bound to the centre": 1, "phosphoryl O, bound to the centre": 1}, "free_energy_kJ_per_mol": 32}]}, "its_clusters_with_outer_waters": [{"hydrogen_bonds_given_to_the_outer_waters": 9, "hydrogen_bonds_taken_from_them": 9, "ωB97M-V_charge_on_them_e": 0.14, "B3LYP-D4_bonds_to_the_centre_Å": {"phosphoryl O of C₂H₆O₇P₂": [2.523, 2.68], "alcohol OH of C₂H₆O₇P₂": [2.687], "H₂O": [2.593, 2.649, 2.665, 2.705, 2.728]}, "ωB97M-V_chemical_potential_less_that_with_no_outer_waters_kJ_per_mol": -7.6}], "the_first_cluster's_B3LYP-D4_atoms_Å": "Sr 0.000 0.000 0.000; O -4.633 -1.393 -0.169; P -3.615 -0.443 0.616; O -4.296 0.046 1.869; O -2.279 -1.133 0.841; C -3.279 0.963 -0.548; C -4.481 1.901 -0.655; O -2.117 1.654 -0.054; P -2.803 0.275 -2.206; O -1.397 -0.278 -2.082; O -2.803 1.510 -3.205; O -3.894 -0.682 -2.614; H -4.245 2.741 -1.324; H -4.739 2.301 0.335; H -5.359 1.372 -1.052; O 0.674 2.466 -0.752; O 2.093 -0.352 -1.714; O 2.498 0.572 0.867; O -0.072 0.734 2.544; O 0.810 -2.415 0.485; H -4.477 -1.333 -1.158; H -2.324 2.045 0.831; H -1.935 2.041 -3.206; H 0.496 2.990 0.071; H 1.618 2.593 -0.929; H 2.634 0.117 -1.049; H 2.416 -1.282 -1.680; H 3.059 -0.079 1.346; H 2.723 1.446 1.249; H 0.825 0.690 2.908; H -0.589 0.045 3.036; H 1.107 -2.514 1.424; H 1.567 -2.700 -0.077; O 2.890 -2.955 -1.238; H 2.849 -3.704 -1.851; H 3.740 -3.045 -0.746; O 0.553 0.281 -3.952; H 1.288 0.143 -3.318; H -0.223 -0.010 -3.419; O 0.310 3.531 1.742; H 1.274 3.498 1.927; H -0.027 2.706 2.141; O -2.821 2.286 2.547; H -3.418 1.503 2.489; H -2.032 1.952 3.003; O 1.662 -2.434 3.086; H 2.540 -2.034 2.880; H 1.145 -1.712 3.477; O -6.901 0.864 1.895; H -7.353 0.250 2.491; H -5.964 0.551 1.877; O 4.014 -1.332 2.195; H 4.480 -1.937 1.570; H 4.691 -1.017 2.813; O -1.641 -3.704 0.041; H -2.076 -2.857 0.283; H -0.698 -3.459 0.151; O 5.151 -3.025 0.334; H 5.963 -2.691 -0.080; H 5.389 -3.901 0.680; O -1.624 -1.290 3.478; H -1.921 -1.376 2.538; H -1.142 -2.108 3.671; O 3.059 3.096 1.987; H 3.625 3.678 1.454; H 3.469 3.087 2.867; O -0.506 2.752 -3.259; H -0.007 1.990 -3.640; H -0.173 2.787 -2.332"}], "run_times": ["a search by a learned potential (OrbMol-v2, with a cheap continuum), with single points by B3LYP-D4 in C-PCM water in PySCF, 2 runs (3 to 28 atoms): 18 to 213 s each on 8 vCPUs (AMD EPYC, Intel Xeon).", "relaxation of the likeliest forms by B3LYP-D4 in C-PCM water, in PySCF, 3 runs (17 to 28 atoms): 205 to 1,068 s each on 8 vCPUs (AMD EPYC).", "a search by a learned potential (OrbMol-v2, with a cheap continuum), with single points and forces by B3LYP-D4 in C-PCM water in PySCF (28 atoms): 364 s on 8 vCPUs (AMD EPYC).", "relaxation of the likeliest forms by B3LYP-D4 in C-PCM water, in PySCF (3 atoms): 17 s on 4 vCPUs (AMD EPYC).", "vibrations by B3LYP-D4 in C-PCM water, in PySCF (3 atoms): 5 s on 4 vCPUs (AMD EPYC).", "def2-TZVPD single points in PySCF, in four functionals in SMD water, and in ωB97M-V also in C-PCM and a vacuum, 10 runs (3 to 28 atoms): 11 to 888 s each on 4 vCPUs (AMD EPYC, Intel Xeon).", "vibrations by B3LYP-D4 in C-PCM water, in PySCF, 5 runs (17 to 28 atoms): 278 to 844 s each on 16 vCPUs (AMD EPYC, Intel Xeon).", "a search of outer waters by a learned potential (OrbMol-v2, with a cheap continuum), 12 runs (53 to 75 atoms): 618 to 2,052 s each on 32 vCPUs (AMD EPYC, Intel Xeon).", "relaxation with outer waters by B3LYP-D4 in C-PCM water, in PySCF, 10 runs (53 to 64 atoms): 671 to 1,436 s each on 16 vCPUs (AMD EPYC, Intel Xeon).", "def2-TZVPD single points in PySCF, in three functionals in SMD water, 8 runs (53 to 64 atoms): 619 to 1,030 s each on 32 vCPUs (AMD EPYC, Intel Xeon).", "def2-TZVPD single points in PySCF, in three functionals in SMD water, 2 runs (58 atoms): 1,025 to 1,082 s each on 16 vCPUs (AMD EPYC).", "vibrations with outer waters by B3LYP-D4 in C-PCM water, in PySCF, 17 runs (53 to 69 atoms): 1,894 to 5,791 s each on 32 vCPUs (AMD EPYC, Intel Xeon).", "a search by a learned potential (OrbMol-v2, with a cheap continuum), with single points by B3LYP-D4 in C-PCM water in PySCF, 2 runs (17 to 39 atoms): 123 to 973 s each on 16 vCPUs (AMD EPYC).", "a search by a learned potential (OrbMol-v2, with a cheap continuum), with single points and forces by B3LYP-D4 in C-PCM water in PySCF, 3 runs (17 to 39 atoms): 117 to 1,576 s each on 16 vCPUs (AMD EPYC, Intel Xeon).", "relaxation of the likeliest forms by B3LYP-D4 in C-PCM water, in PySCF, 3 runs (36 to 39 atoms): 499 to 2,820 s each on 16 vCPUs (AMD EPYC).", "def2-TZVPD single points in PySCF, in four functionals in SMD water, and in ωB97M-V also in C-PCM and a vacuum, 4 runs (27 to 33 atoms): 987 to 1,787 s each on 8 vCPUs (AMD EPYC).", "def2-TZVPD single points in PySCF, in four functionals in SMD water, and in ωB97M-V also in C-PCM and a vacuum, 4 runs (36 to 39 atoms): 788 to 1,097 s each on 16 vCPUs (AMD EPYC).", "vibrations by B3LYP-D4 in C-PCM water, in PySCF, 5 runs (33 to 39 atoms): 886 to 1,840 s each on 32 vCPUs (AMD EPYC, Intel Xeon).", "relaxation with outer waters by B3LYP-D4 in C-PCM water, in PySCF, 2 runs (69 to 75 atoms): 1,648 to 2,223 s each on 32 vCPUs (AMD EPYC).", "def2-TZVPD single points in PySCF, in three functionals in SMD water, 2 runs (69 to 75 atoms): 1,285 to 1,534 s each on 60 vCPUs (AMD EPYC, Intel Xeon)."]}